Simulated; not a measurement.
{"formula": "YPtSb", "space_group": "F-43m", "property": "point defect", "of": {"defect": "Se on Sb's site"}, "method": {"name": "HSE06 supercell at one k-point, with the atoms held where r²SCAN left them after a search in PBEsol, and corrected for its size", "program": "VASP 6.6.1, with our DFT code for the band gap and the permittivities, and pydefect 0.10.1 for the correction", "known_error": "Twenty donors' levels were 0.13 eV from measured ones on average, but the eight deeper than 0.1 eV were 0.3 off and the worst 1.2."}, "notes": ["Charges from +1 to −1 were calculated, in a supercell of 48 atoms whose images lie 11.4 Å apart. There, at one mean-value k-point, away from Γ, VASP relaxed nine defect structures with PBEsol, and then, with r²SCAN, the best at each charge that the defect held. A relaxation stops, often at its first step in the second functional, once it is predicted to gain under 4 meV more in the first or 8 meV in the second, and that gain is counted. One that runs out of steps may have up to 50 meV left. The size correction (after Kumagai and Oba) uses a static permittivity of 19.3. Across a direct gap of only 0.46 eV that permittivity may be too large, and so the correction too small.", "Only the nearest neighbours are listed, so longer bonds may be left out.", "The remaining notes are on the crystal's structure and ground state.", "The ground state's two gaps alone don't show whether spin–orbit coupling has inverted the bands.", "With spin–orbit coupling a gap in r²SCAN is usually too narrow, unless the bands are inverted, so it needn't be nearer the real one than the gap without."], "caution": "Some of these results are doubtful; see the notes after them.", "values": {"host_band_gap_eV": 0.79}, "structure": {"cell": {"a": 6.585}, "sites": [["Y", "4a", 0, 0, 0], ["Pt", "4c", 0.25, 0.25, 0.25], ["Sb", "4b", 0.5, 0.5, 0.5]], "relaxed_in": "r²SCAN", "starting_structure": "a measured one from the Crystallography Open Database"}, "ground_state": {"method": "r²SCAN", "program": "our DFT code", "energy_above_hull_meV_per_atom": 0, "magnetic_order": "none"}, "notes_on_the_results": {"notes": ["VASP then ran HSE06 on three of the defect's structures and on the perfect cell, with the atoms held. Those are the states that were stable in r²SCAN or might become so, and the hybrid hasn't tested any other charge. The valence-band top is the perfect cell's highest level, moved by r²SCAN's step from its k-point to the true top, and the gap of 0.8 eV is HSE06's by our DFT code. These values leave out spin–orbit coupling, which narrows the ground state's gap by 0.21 eV.", "A carrier is widely spread in the hybrid. In so small a cell its exchange with itself and the size correction then make its level too deep, so that isn't settled.", "A charge of −1 isn't counted, since its last carriers are probably the band's own, which only so small a cell holds near the defect.", "As the Fermi level rises through the gap, the defect's charge seems to go from +1 to −1. (+1/−1) isn't settled, and came out 0.78 eV above the valence-band top and 0.01 eV below the conduction-band bottom. It takes more than one electron at once, but there the charge 0 lies 0.01 eV higher by a hydrogen-like estimate, so near that a negative U isn't shown.", "Counting from the valence-band top, the study from r²SCAN's energies, in the same gap, has (+1/0) shallow, under 0.01 eV from the conduction-band bottom by a hydrogen-like model.", "At a charge of +1, it has 4 Pt at 2.99 Å and 6 Y at 3.25 Å, where Sb had 4 Pt at 2.85 Å and 6 Y at 3.29 Å. At a charge of −1, it has 4 Pt at 2.89 to 3.45 Å and 6 Y at 3.01 to 3.44 Å, where Sb had 4 Pt at 2.85 Å and 6 Y at 3.29 Å, and lies 0.4 Å off the site.", "In HSE06 some of the charge is in a band at a charge of 0, so that state is left out.", "At a charge of −1 a carrier has a wide orbital, which in so small a cell gains up to 0.11 eV too much by exchange with itself, so it may be bound that much less.", "At a charge of −1 the extra electrons spread widely from each of the search's usual starting structures that settled in PBEsol, whose conduction band lies too low. So four distorted starting structures were relaxed again at a k-point where that band lies 0.43 eV higher. The lowest structure that kept those electrons localised gave no such state back at the usual k-point, with its atoms held. A DX centre isn't ruled out.", "These further numbers aren't settled. A state at a charge of 0 isn't counted, since some of the charge is in a band. If it is counted, then by HSE06's own states, at +1, 0 and −1, (+1/0) lies 0.08 eV below the conduction-band bottom. The energy of so spread an electron depends on the cell. At its one k-point, the perfect crystal's lowest empty level lies 0.18 eV above the conduction-band bottom, and the electron gains up to 0.11 eV by exchange with itself.", "The remaining notes are on the crystal's structure and ground state.", "Without spin–orbit coupling, a narrow gap in r²SCAN of a compound of Sb, Te, Hg or Tl can be too wide as well as too narrow."]}, "run_times": {"this_property": ["Our DFT code, r²SCAN single point (3 atoms, 5×5×5 k-mesh): 6 s on 4 vCPUs (AMD EPYC).", "Our DFT code, HSE06 single point (3 atoms, 6×6×6 k-mesh): 9 s on 16 vCPUs (AMD EPYC).", "Our DFT code, r²SCAN single point with band energies (3 atoms, 7×7×7 k-mesh, bands at 4 k-points): 5 s on 4 vCPUs (AMD EPYC).", "Our DFT code, r²SCAN DFPT Γ-point phonons, permittivity and Born charges with their ground state (3 atoms, 8×8×8 k-mesh, further k-points of its own for the field's response): 38 s on 4 vCPUs (AMD EPYC).", "pydefect, finite-size charge corrections, 11 runs: 2 to 3 s each on 4 vCPUs, summing to 25 s.", "Its runs, timed or not, include those on the perfect crystal, and the semilocal search for the defect's structures."]}}